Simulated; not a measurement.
{"material": "amorphous SiO₂/largely crystalline HfO₂ with an oxide layer of 75% Lu and 25% Rb", "family": "dipole layers between amorphous silica and largely crystalline hafnia", "design": {"dopant": "Rb", "codopant": "Lu", "share": 75}, "added_cations_1e14_per_cm2": {"Lu": 5.44, "Rb": 1.81}, "method": "Learned potentials made this structure. NEP89 quenched the two films, and PET-MAD relaxed them, and then, with every mass set to 25 u, melted the middle of the stack at 5000 K, held it at 3200 K for 4.5 ps, cooled it to 1400 K in 9 ps and then to 100 K, and relaxed it. r²SCAN at 500 eV (PAW, Γ point, dipole correction) then relaxed it for up to 12 steps, towards 0.12 eV/Å. Atoms tagged 0 stayed where the potentials put them, and those tagged 2 moved as one body. The undoped stacks' and crystalline oxides' values were calculated beforehand in the DFT code, with the same PAW files. A threshold shift is the vacuum step of a blank, which is the same stack with a layer of HfO₂, less this stack's.", "check_against_measurements": "This method missed its check: for six elements, differences between mean shifts were 0.32 V off, where 0.25 was allowed and predicting no change gives 0.44. That supports a large change's direction, and not its size. The other quantities are unchecked. No measured shift was compared for Lu. No measured shift was compared for Rb.", "limits": "There is no silicon channel, gate metal or fixed charge, and the layer was put at the interface by hand. The potentials have no explicit long-range electrostatics. PET-MAD's energies favour large dipoles more than r²SCAN's do, so it probably exaggerates differences between layers. The slab's free faces can set its gap. The melt's height is fixed by an assumed volume for each oxide, which the added thickness mostly repeats.", "note": "This is one small glass. Its step scatters from glass to glass by 0.6 to 1.2 V, depending on the layer, so only the mean of many is a prediction. A state's shares are as the DFT code divides it among the atoms, and another division would give other shares.", "zero_of_the_shifts": "The blank only adds HfO₂ to HfO₂, which should shift nothing, yet its vacuum step lies 0.26 ± 0.05 V from that of the stack with no layer, for an unknown cause. So the zero of these shifts is unsure by about that much, and those from the blank were mostly more negative than the measured ones.", "threshold_shift_of_all_cells_V": {"mean": -0.663, "standard_error": 0.092, "cells": 127, "mean_from_the_stack_with_no_layer": -0.401}, "r2SCAN": {"vacuum_step_hafnia_less_silica_eV": -0.561, "slab_gap_eV": 4.149, "highest_filled_state_shares": {"O": 0.93, "Si": 0.06, "Hf": 0.0, "Rb": 0.01, "Lu": 0.0}, "lowest_empty_state_shares": {"O": 0.62, "Si": 0.12, "Hf": 0.14, "Rb": 0.02, "Lu": 0.09}, "threshold_shift_V": -0.827, "largest_force_left_eV_per_angstrom": 0.083, "dopants": {"Lu": {"effective_coordination_number": 5.67, "oxygen_bond_angstrom": 2.23, "share_of_its_oxygens_on_Si": 0.3, "share_of_its_oxygens_on_Hf": 0.74}, "Rb": {"effective_coordination_number": 6.17, "oxygen_bond_angstrom": 2.966, "share_of_its_oxygens_on_Si": 0.64, "share_of_its_oxygens_on_Hf": 0.36}}, "Si_O_Si_bridges": 43, "oxygens_on_one_Si": 9, "O_O_bonds": 0}, "structure_from_the_learned_potentials": {"cell_angstrom": [10.5, 10.5, 29.0], "elements": "O O O Si O O Si Si O O O O O O Si O O Si Si O O O Si O O Si Si Si Si O O O Si Si O O O O O O O O O Si O Si O O O O O O Si Si Si O Si O Si O Si O O Si O Si Si O O O O O O O Hf O O O Hf O O O Hf O O O O Hf Hf Hf O Hf Hf Hf O Hf Hf O Hf O Hf Hf O O O Hf Hf O O O O O Hf O O O Hf O O O Hf Hf O Hf O Hf Hf O O O O O O O O O Hf O O O O O O O O Rb O Lu O O Lu Lu Lu O O O Rb Lu O Lu O O", "tags": "001010111011001110000110000011110101011110001100110011000111111100001100212122211211121222112121112111212212211112122212222121111112221122221212111111111111111111", "positions_angstrom": [[1.993, 1.491, 8.794], [4.124, 2.274, 7.397], [1.5, 9.519, 12.198], [9.264, 4.665, 5.873], [8.889, 8.879, 10.054], [5.684, 2.677, 5.366], [4.576, 9.864, 9.45], [2.331, 5.198, 13.48], [8.068, 0.794, 10.104], [8.797, 4.752, 7.427], [7.256, 8.071, 11.962], [1.228, 5.689, 9.527], [2.145, 7.383, 7.857], [10.11, 0.345, 8.549], [6.278, 4.534, 10.798], [9.746, 7.617, 12.445], [3.053, 3.586, 9.738], [0.971, 0.713, 7.786], [4.201, 2.12, 5.791], [4.209, 0.537, 5.429], [8.827, 8.846, 5.882], [5.386, 3.237, 11.053], [8.73, 10.215, 9.12], [0.707, 1.694, 6.504], [6.186, 9.282, 5.862], [2.077, 8.446, 6.624], [9.853, 7.606, 6.192], [4.667, 9.713, 6.25], [5.244, 1.63, 11.532], [5.448, 7.468, 13.806], [7.633, 4.406, 11.664], [6.67, 4.653, 9.207], [0.854, 7.152, 8.822], [9.046, 3.672, 11.222], [7.365, 2.613, 7.496], [1.422, 6.561, 13.728], [4.688, 10.034, 7.838], [3.04, 9.748, 9.941], [3.329, 7.724, 11.519], [0.987, 8.184, 10.047], [4.144, 1.353, 12.581], [10.065, 7.369, 7.818], [2.804, 2.816, 5.218], [7.881, 3.848, 8.414], [5.213, 0.672, 10.163], [8.188, 0.958, 11.696], [1.689, 9.894, 7.229], [1.978, 3.761, 7.495], [10.202, 4.527, 11.842], [3.904, 5.951, 9.761], [3.549, 8.567, 5.949], [7.71, 10.076, 7.886], [6.657, 6.945, 12.952], [2.577, 5.07, 10.234], [2.926, 2.761, 8.364], [8.186, 3.61, 5.2], [1.425, 3.113, 6.11], [5.247, 8.379, 9.874], [8.772, 8.604, 11.67], [8.831, 10.118, 12.371], [4.555, 7.129, 10.646], [9.158, 2.214, 11.974], [6.719, 1.28, 12.245], [2.185, 8.826, 10.972], [9.304, 6.249, 5.456], [7.235, 2.443, 5.874], [7.643, 9.903, 6.275], [7.726, 0.898, 5.583], [8.907, 3.421, 9.615], [2.529, 4.981, 11.852], [0.268, 4.088, 5.539], [0.856, 7.983, 5.641], [8.273, 4.862, 23.748], [1.485, 10.288, 17.872], [1.729, 3.11, 23.372], [9.126, 6.716, 17.974], [8.271, 1.363, 23.744], [0.258, 10.111, 21.987], [9.644, 8.36, 22.273], [4.126, 1.366, 20.199], [4.827, 4.686, 16.452], [0.256, 3.112, 21.985], [5.438, 1.374, 18.642], [1.434, 3.014, 17.684], [9.338, 2.983, 18.135], [2.98, 10.118, 21.789], [4.157, 8.461, 20.041], [1.73, 10.111, 23.374], [1.73, 6.609, 23.368], [6.98, 6.61, 23.376], [6.876, 8.217, 19.522], [0.097, 1.406, 18.461], [4.396, 8.362, 22.27], [2.629, 3.148, 19.674], [3.024, 8.363, 23.74], [8.008, 10.078, 19.6], [8.152, 6.644, 19.742], [9.38, 8.388, 20.103], [6.976, 3.11, 23.373], [3.996, 2.991, 18.196], [8.031, 3.152, 19.634], [8.377, 6.775, 16.027], [0.581, 1.362, 23.8], [7.755, 6.229, 13.912], [3.024, 4.86, 23.738], [9.644, 1.361, 22.273], [2.904, 10.272, 16.356], [5.833, 8.364, 23.8], [5.506, 3.11, 21.982], [9.38, 10.264, 18.137], [9.396, 1.384, 20.141], [1.432, 6.636, 17.868], [5.243, 4.674, 18.383], [2.982, 6.612, 21.784], [4.093, 4.782, 20.104], [5.508, 6.612, 21.986], [4.391, 1.36, 22.273], [0.583, 4.863, 23.798], [9.354, 4.869, 20.082], [8.232, 10.111, 21.789], [6.979, 10.111, 23.372], [9.642, 4.861, 22.273], [8.274, 8.361, 23.746], [5.299, 8.499, 18.198], [0.583, 8.358, 23.799], [2.673, 6.617, 19.527], [2.699, 10.105, 19.736], [6.888, 5.098, 19.499], [1.617, 8.397, 19.761], [1.549, 1.394, 19.89], [6.497, 7.255, 16.772], [8.23, 6.611, 21.79], [0.258, 6.61, 21.978], [5.832, 4.861, 23.797], [6.902, 1.329, 20.013], [1.568, 9.966, 15.044], [4.395, 4.86, 22.268], [5.83, 1.36, 23.799], [2.977, 3.106, 21.785], [3.022, 1.362, 23.748], [1.585, 4.847, 19.69], [8.228, 3.114, 21.788], [3.727, 1.465, 15.84], [5.51, 10.112, 21.98], [3.679, 5.194, 14.329], [5.842, 10.342, 14.417], [4.139, 8.657, 16.307], [4.655, 6.665, 15.613], [1.429, 4.051, 14.223], [4.295, 6.61, 18.218], [0.088, 4.855, 17.974], [10.015, 5.499, 13.674], [0.648, 8.556, 13.888], [5.745, 6.087, 11.482], [9.666, 8.11, 15.537], [6.535, 10.23, 18.047], [1.549, 1.754, 12.487], [3.114, 3.439, 15.977], [9.527, 5.185, 15.808], [0.154, 8.406, 18.144], [4.049, 10.279, 18.229], [6.538, 3.022, 18.184]]}, "structure_after_r2SCAN": {"cell_angstrom": [10.5, 10.5, 29.0], "elements": "O O O Si O O Si Si O O O O O O Si O O Si Si O O O Si O O Si Si Si Si O O O Si Si O O O O O O O O O Si O Si O O O O O O Si Si Si O Si O Si O Si O O Si O Si Si O O O O O O O Hf O O O Hf O O O Hf O O O O Hf Hf Hf O Hf Hf Hf O Hf Hf O Hf O Hf Hf O O O Hf Hf O O O O O Hf O O O Hf O O O Hf Hf O Hf O Hf Hf O O O O O O O O O Hf O O O O O O O O Rb O Lu O O Lu Lu Lu O O O Rb Lu O Lu O O", "tags": "001010111011001110000110000011110101011110001100110011000111111100001100212122211211121222112121112111212212211112122212222121111112221122221212111111111111111111", "positions_angstrom": [[1.993, 1.491, 8.794], [4.124, 2.274, 7.397], [1.426, 9.686, 12.071], [9.264, 4.665, 5.873], [8.868, 8.908, 9.976], [5.684, 2.677, 5.366], [4.56, 9.886, 9.44], [2.125, 5.537, 13.332], [8.078, 0.849, 10.083], [8.797, 4.752, 7.427], [7.122, 8.202, 11.774], [1.17, 5.667, 9.452], [2.145, 7.383, 7.857], [10.11, 0.345, 8.549], [6.253, 4.566, 10.773], [9.59, 7.662, 12.336], [3.031, 3.6, 9.736], [0.971, 0.713, 7.786], [4.201, 2.12, 5.791], [4.209, 0.537, 5.429], [8.827, 8.846, 5.882], [5.371, 3.262, 11.021], [8.721, 10.261, 9.1], [0.707, 1.694, 6.504], [6.186, 9.282, 5.862], [2.077, 8.446, 6.624], [9.853, 7.606, 6.192], [4.667, 9.713, 6.25], [5.239, 1.648, 11.5], [5.286, 7.81, 13.566], [7.602, 4.457, 11.647], [6.666, 4.671, 9.186], [0.854, 7.152, 8.822], [9.022, 3.724, 11.21], [7.365, 2.613, 7.496], [1.212, 6.886, 13.546], [4.688, 10.034, 7.838], [3.017, 9.79, 9.894], [3.251, 7.77, 11.467], [0.965, 8.19, 10.03], [4.138, 1.356, 12.539], [10.065, 7.369, 7.818], [2.804, 2.816, 5.218], [7.881, 3.848, 8.414], [5.224, 0.687, 10.136], [8.191, 1.021, 11.674], [1.689, 9.894, 7.229], [1.978, 3.761, 7.495], [10.16, 4.633, 11.77], [3.834, 5.984, 9.692], [3.549, 8.567, 5.949], [7.71, 10.076, 7.886], [6.472, 7.139, 12.794], [2.523, 5.091, 10.168], [2.926, 2.761, 8.364], [8.186, 3.61, 5.2], [1.425, 3.113, 6.11], [5.192, 8.386, 9.828], [8.652, 8.666, 11.562], [8.821, 10.152, 12.318], [4.462, 7.161, 10.587], [9.151, 2.277, 11.979], [6.72, 1.336, 12.207], [2.141, 8.896, 10.924], [9.304, 6.249, 5.456], [7.235, 2.443, 5.874], [7.643, 9.903, 6.275], [7.726, 0.898, 5.583], [8.89, 3.422, 9.615], [2.412, 5.1, 11.772], [0.268, 4.088, 5.539], [0.856, 7.983, 5.641], [7.956, 5.496, 23.433], [1.193, 10.909, 17.569], [1.412, 3.744, 23.057], [8.85, 7.318, 17.694], [7.954, 1.997, 23.428], [-0.06, 10.745, 21.671], [9.327, 8.994, 21.958], [3.811, 1.982, 19.882], [4.656, 5.245, 16.206], [-0.062, 3.746, 21.669], [5.139, 1.979, 18.341], [1.158, 3.621, 17.426], [9.046, 3.6, 17.827], [2.663, 10.751, 21.473], [3.848, 9.066, 19.727], [1.413, 10.744, 23.059], [1.413, 7.243, 23.052], [6.663, 7.244, 23.06], [6.573, 8.839, 19.214], [-0.196, 2.027, 18.152], [4.079, 8.996, 21.955], [2.323, 3.765, 19.38], [2.707, 8.996, 23.425], [7.706, 10.703, 19.277], [7.848, 7.272, 19.446], [9.073, 9.023, 19.782], [6.659, 3.744, 23.057], [3.711, 3.602, 17.913], [7.744, 3.767, 19.324], [8.091, 7.258, 15.786], [0.264, 1.995, 23.485], [7.534, 6.438, 13.782], [2.707, 5.494, 23.423], [9.326, 1.994, 21.957], [2.623, 10.816, 16.048], [5.516, 8.998, 23.485], [5.189, 3.743, 21.667], [9.073, 10.898, 17.809], [9.086, 2.008, 19.819], [1.156, 7.277, 17.556], [4.969, 5.284, 18.128], [2.665, 7.246, 21.469], [3.787, 5.411, 19.811], [5.191, 7.246, 21.67], [4.074, 1.994, 21.957], [0.266, 5.497, 23.483], [9.062, 5.494, 19.772], [7.914, 10.745, 21.474], [6.662, 10.745, 23.057], [9.325, 5.495, 21.958], [7.957, 8.994, 23.431], [4.996, 9.097, 17.919], [0.266, 8.992, 23.484], [2.379, 7.248, 19.222], [2.387, 10.735, 19.425], [6.611, 5.718, 19.202], [1.311, 9.026, 19.463], [1.233, 2.012, 19.598], [6.235, 7.831, 16.498], [7.913, 7.245, 21.475], [-0.059, 7.244, 21.663], [5.514, 5.494, 23.482], [6.592, 1.93, 19.706], [1.227, 10.424, 14.811], [4.078, 5.494, 21.953], [5.513, 1.994, 23.484], [2.66, 3.74, 21.47], [2.705, 1.996, 23.433], [1.302, 5.481, 19.399], [7.911, 3.748, 21.473], [3.432, 2.006, 15.549], [5.193, 10.746, 21.664], [3.48, 5.632, 14.144], [5.935, 10.727, 14.574], [3.879, 9.231, 15.999], [4.381, 7.192, 15.382], [1.251, 4.41, 14.137], [3.998, 7.209, 17.899], [-0.193, 5.467, 17.718], [9.812, 5.738, 13.533], [0.373, 8.901, 13.729], [5.666, 6.138, 11.426], [9.281, 8.652, 15.265], [6.236, 10.84, 17.716], [1.592, 1.977, 12.458], [2.876, 3.975, 15.787], [9.357, 5.715, 15.651], [-0.154, 9.03, 17.852], [3.748, 10.872, 17.919], [6.25, 3.624, 17.906]]}, "run_times": ["melt and quench of 2 cells with the learned potential PET-MAD, 64 runs (162 atoms): 2,003 to 5,338 s each on 4 vCPUs (AMD EPYC, Intel Xeon).", "r²SCAN relaxation, 128 runs (162 atoms): 145 to 901 s each on 16 vCPUs (AMD EPYC, Intel Xeon).", "HSE06 single point, 4 runs (162 atoms): 586 to 920 s each on 16 vCPUs (AMD EPYC, Intel Xeon)."]}